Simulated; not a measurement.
{"material": "amorphous Ge₃₅Sb₂₅Te₄₀", "family": "selector and phase-change alloys", "design": {"base": "Ge", "second": "Sb", "second_percent": 25, "third": "Te", "third_percent": 40, "fourth": null, "fourth_percent": 0}, "nominal_atomic_percent": {"Ge": 35.0, "Sb": 25.0, "Te": 40.0}, "method": "One cell of this glass, which learned potentials quenched from the melt and DFT then relaxed. One cell's values scatter about the glass's. The melts were cooled under a load, which was chosen to bring six trial glasses near their measured densities. So fast a quench leaves more disorder than a real glass has, and the composition may really crystallise or unmix. VASP then calculated the cells in r²SCAN+rVV10 at one k-point, without spin. A cell counts as relaxed if no force is over 0.15 eV/Å. A learned potential proposes how the ions follow a strain or a field, and directions in which it slides are pinned. That can leave one cell's modulus a fifth too high. The moduli are Voigt's averages, an upper bound. Neighbours are counted within 0.4 Å of the sum of their covalent radii but not across four-membered rings, and their means are over the atoms. The mean bond length averages each kind of bond's median. The formation energy is from the elements' crystals and molecules, whose runs had their own cutoff and k-meshes, with no correction. The electrons' responses are plain r²SCAN's. The spectrum is of independent electrons on a finer mesh, with the empty bands raised by HSE06's shift. Tauc's line is fitted where α is 100,000 to 400,000 per cm. The index is at 1550 nm, from that spectrum alone. The index leaves out the defects' absorption, below the Tauc gap or under 0.25 eV in r²SCAN. A nearly gapless cell's index can be a fifth from the others'.", "check_against_measurements": {"summary": "Against measurements on chalcogenide films and glasses, this method's mean error, and its root-mean-square error in a change, were: density 3% low and 4% (32 cases, and 1 with no value); Young's modulus 14% low and 20% (32 cases); index 7% high and 11% (18 cases); dielectric constant κ 4% high and 24% (8 cases, and 2 with no value); Tauc gap 22% low and 29% (27 cases). Over amorphous materials of all sorts, they were 1% high and 2% for 50 bond lengths, and 1% high and 13% for 53 coordination numbers. Between like materials the Tauc gap did no better than predicting no change. There were too few cases to judge dielectric constant κ. No formation energy or thermal conductivity was compared.", "properties": {"density": {"bar": "met", "least_change_taken_as_resolved": "10%"}, "Young's modulus": {"bar": "missed, with an error in a change of 20%, against a bar of 13% and 44% for predicting no change", "least_change_taken_as_resolved": "22%"}, "refractive index": {"bar": "missed, with an error in a change of 11%, against a bar of 3.5% and 22% for predicting no change", "least_change_taken_as_resolved": "13%"}, "mean bond length": {"bar": "missed, with an error in a change of 2.7% among films, against a bar of 2% and 22% for predicting no change", "least_change_taken_as_resolved": "4%"}, "mean coordination number": {"bar": "missed, with an error in a change of 13% (15% among films), against a bar of 10% and 69% for predicting no change", "least_change_taken_as_resolved": "17%"}}, "failed": {"Tauc gap, between like materials": "an error in a change of 29%, against a bar of 9% and 24% for predicting no change"}}, "atoms_in_the_cell": {"Ge": 34, "Sb": 24, "Te": 39}, "density_g_per_cm3": 5.732, "youngs_modulus_gpa": 31.443, "mean_coordination": 3.072, "mean_bond_length_angstrom": 2.727, "formation_energy_ev_per_atom": 0.062, "bulk_modulus_gpa": 19.713, "shear_modulus_gpa": 12.739, "failures": [], "structure_from_the_learned_potential": {"cubic_cell_side_angstrom": 14.308, "positions_angstrom": {"Ge": [[12.625, 11.514, 8.984], [3.715, 7.029, 4.951], [14.076, 13.775, 5.519], [2.975, 8.483, 8.494], [0.247, 7.368, 11.553], [10.731, 11.543, 14.026], [5.222, 14.255, 6.764], [10.478, 14.12, 10.673], [5.555, 7.759, 6.407], [0.895, 8.497, 0.355], [4.39, 12.795, 8.552], [5.164, 2.937, 14.109], [0.731, 5.596, 7.122], [12.655, 5.35, 7.292], [4.394, 8.802, 3.274], [6.31, 6.056, 8.105], [9.847, 12.319, 3.677], [0.319, 9.585, 6.277], [12.16, 13.097, 7.076], [14.057, 3.73, 3.564], [7.435, 4.448, 2.613], [1.236, 3.846, 5.498], [12.291, 2.064, 14.13], [3.433, 4.548, 4.574], [1.873, 7.651, 6.495], [1.222, 0.41, 1.728], [8.256, 10.545, 2.761], [5.875, 2.542, 2.192], [14.205, 12.2, 10.806], [11.356, 5.96, 9.272], [8.715, 7.63, 0.337], [4.916, 2.551, 4.495], [10.788, 0.994, 1.556], [1.183, 2.986, 1.739]], "Sb": [[8.621, 11.853, 7.836], [13.345, 9.586, 3.921], [12.649, 5.716, 2.446], [13.262, 5.039, 10.964], [7.797, 5.033, 10.563], [9.454, 7.474, 10.859], [0.912, 1.616, 6.948], [6.526, 11.301, 0.792], [2.316, 13.054, 11.929], [1.194, 9.522, 10.169], [0.816, 11.775, 3.052], [8.688, 0.278, 4.616], [6.504, 6.641, 1.495], [4.765, 10.12, 7.421], [6.54, 2.359, 6.631], [4.51, 9.23, 0.639], [6.202, 9.68, 9.885], [5.181, 12.956, 2.801], [4.813, 2.518, 10.747], [8.711, 3.72, 13.016], [13.4, 11.663, 13.339], [10.223, 3.452, 5.044], [1.993, 10.926, 0.474], [6.782, 12.552, 5.472]], "Te": [[8.364, 8.515, 8.354], [11.333, 6.177, 5.196], [10.439, 5.996, 13.56], [12.568, 2.728, 7.518], [10.961, 11.038, 5.684], [13.881, 4.218, 0.002], [0.737, 7.437, 2.826], [2.888, 2.914, 12.769], [13.152, 0.229, 10.163], [6.583, 1.243, 12.58], [9.873, 0.145, 7.492], [3.306, 10.966, 4.366], [9.802, 13.9, 13.316], [4.617, 7.054, 10.001], [7.719, 9.086, 12.744], [14.242, 0.34, 13.628], [3.005, 0.453, 9.745], [5.932, 5.4, 13.338], [2.16, 6.733, 13.241], [4.431, 3.995, 7.63], [3.587, 10.543, 11.601], [11.161, 2.669, 11.819], [1.138, 11.959, 7.183], [12.918, 8.656, 13.335], [7.426, 0.451, 1.84], [10.416, 11.314, 10.395], [11.892, 12.647, 2.022], [1.421, 4.744, 9.487], [9.685, 3.927, 8.821], [7.615, 5.002, 5.131], [3.61, 14.139, 0.631], [3.147, 4.716, 1.902], [3.292, 0.521, 4.998], [6.747, 12.809, 9.871], [12.964, 8.922, 8.245], [10.18, 8.881, 2.071], [6.927, 8.578, 4.218], [9.966, 3.843, 2.196], [12.478, 1.669, 3.808]]}}, "structure_relaxed_by_dft": {"cubic_cell_side_angstrom": 14.428, "positions_angstrom": {"Ge": [[12.712, 11.592, 8.974], [3.748, 7.087, 5.013], [14.2, 14.019, 5.493], [3.01, 8.607, 8.527], [0.175, 7.433, 11.576], [11.074, 11.623, 14.249], [5.02, 14.357, 6.704], [10.488, 14.208, 10.762], [5.617, 7.746, 6.464], [0.906, 8.515, 0.348], [4.326, 12.824, 8.579], [5.247, 3.029, 14.277], [0.761, 5.676, 7.186], [12.79, 5.411, 7.374], [4.439, 8.864, 3.339], [6.461, 6.042, 8.167], [9.959, 12.427, 3.734], [0.314, 9.653, 6.278], [12.287, 13.203, 7.04], [14.192, 3.694, 3.637], [7.592, 4.563, 2.548], [1.237, 3.876, 5.574], [12.264, 1.838, 14.37], [3.352, 4.641, 4.494], [1.899, 7.741, 6.532], [1.224, 0.342, 1.76], [8.215, 10.728, 2.859], [5.994, 2.668, 2.217], [14.278, 12.314, 10.813], [11.437, 5.885, 9.387], [8.824, 7.814, 0.284], [4.864, 2.647, 4.455], [10.909, 0.901, 1.902], [1.181, 2.934, 1.765]], "Sb": [[8.568, 12.06, 7.884], [13.517, 9.666, 3.857], [12.718, 5.625, 2.438], [13.459, 5.015, 10.98], [7.895, 5.098, 10.68], [9.617, 7.51, 10.935], [0.966, 1.637, 7.017], [6.5, 11.388, 0.819], [2.252, 13.105, 11.965], [1.193, 9.617, 10.193], [0.963, 11.766, 3.032], [8.852, 0.353, 4.61], [6.625, 6.793, 1.445], [4.883, 10.165, 7.436], [6.407, 2.265, 6.629], [4.644, 9.203, 0.674], [6.306, 9.656, 9.903], [5.245, 13.17, 2.783], [4.803, 2.407, 10.893], [8.738, 3.875, 13.264], [13.718, 11.744, 13.465], [10.183, 3.691, 5.24], [2.084, 10.96, 0.475], [6.847, 12.835, 5.463]], "Te": [[8.508, 8.518, 8.465], [11.458, 6.293, 5.263], [10.561, 6.085, 13.779], [12.789, 2.79, 7.808], [11.025, 11.117, 5.757], [13.866, 4.07, 0.103], [0.701, 7.47, 2.835], [2.968, 2.891, 12.971], [13.187, 0.26, 10.355], [6.672, 1.303, 12.768], [10.015, 0.145, 7.482], [3.436, 11.08, 4.415], [10.051, 13.944, 13.47], [4.666, 7.132, 9.998], [7.899, 9.313, 12.822], [14.394, 0.339, 13.732], [2.941, 0.445, 9.827], [5.873, 5.503, 13.468], [2.106, 6.768, 13.258], [4.53, 4.07, 7.739], [3.56, 10.589, 11.677], [11.132, 2.726, 12.137], [1.167, 12.003, 7.153], [13.038, 8.757, 13.434], [7.482, 0.541, 1.85], [10.484, 11.451, 10.342], [12.088, 12.751, 2.119], [1.529, 4.902, 9.556], [9.746, 3.83, 8.933], [7.568, 4.986, 5.158], [3.576, 14.099, 0.562], [3.052, 4.826, 1.868], [3.206, 0.561, 4.799], [6.725, 13.085, 9.858], [13.054, 9.005, 8.238], [10.195, 9.159, 2.04], [6.987, 8.603, 4.265], [10.132, 3.771, 2.318], [12.578, 1.662, 4.057]]}}, "run_times": ["melt and quench on a learned NEP in LAMMPS, and an anneal on PET-MAD-S 1.6, 6 runs (97 to 103 atoms): 795 to 1,189 s each on 4 vCPUs (AMD EPYC).", "r²SCAN+rVV10 relaxation in VASP, 6 runs (97 to 103 atoms): 461 to 2,907 s each on 16 vCPUs (AMD EPYC, Intel Xeon).", "a step, with no result, 4 runs: 44 to 7,585 s each on 16 vCPUs (AMD EPYC, Intel Xeon).", "r²SCAN+rVV10 elastic constants in VASP, 6 runs (97 to 103 atoms): 867 to 1,604 s each on 16 vCPUs (AMD EPYC).", "HSE06 levels in VASP, 4 runs (97 to 103 atoms): 206 to 276 s each on 16 vCPUs (AMD EPYC, Intel Xeon).", "r²SCAN optical spectrum in VASP, 4 runs (97 to 103 atoms): 366 to 655 s each on 16 vCPUs (AMD EPYC)."]}